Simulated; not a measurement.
{"formula": "BaMnO3", "space_group": "P6_3/mmc", "property": "the optical frequencies, with the atoms that move in each", "method": {"name": "lattice dynamics at Γ, starting from the crystal as relaxed in r²SCAN+D3", "program": "our DFT code", "run_in": "r²SCAN+D3", "as_run": ["Our DFT code calculated the vibrations at Γ from displacements in r²SCAN+D3, for the relaxed crystal, in its magnetic order and averaged over that order's domains."], "in_general": "The harmonic frequencies at the zone centre of the primitive cell are calculated in the ground state's own method and magnetic order, for a metal or an insulator. They leave out the longitudinal shift, anharmonicity and the rest of the zone, so they can't show that a crystal is stable. Against 15 or more crystals' measurements, r²SCAN's and HSE06's highest frequency was typically 2 or 3% off, more if soft. Our DFT code gives the force constants, or VASP the forces on displaced atoms, from which our own scripts take them. The scripts impose the crystal's symmetry and the acoustic sum rule, and find the modes."}, "notes": ["Our DFT code calculated the vibrations at Γ from displacements in r²SCAN+D3, for the relaxed crystal, in its magnetic order and averaged over that order's domains."], "structure": {"cell": {"a": 5.687, "c": 4.79}, "sites": [["Ba", "2c", "1/3", "2/3", 0.25], ["Mn", "2a", 0, 0, 0], ["O", "6h", 0.851, 0.702, 0.25]], "relaxed_in": "r²SCAN+D3", "starting_structure": "a calculated one from the Materials Project"}, "values": {"lowest_optical_vibration_at_Γ_in_cm⁻¹": 40, "highest_vibration_at_Γ_without_the_longitudinal_shift_in_cm⁻¹": 679}, "notes_on_the_results": {"notes": ["Optical vibrations at Γ in cm⁻¹, each with the element that has the largest share of its kinetic energy: 40 (43% Ba), 74 (100% Ba), 118 (×2, 100% Ba), 143 (×2, 43% Ba), 151 (100% O), 247 (×2, 98% Mn), 275 (100% O), 349 (×2, 100% O), 376 (52% O), 403 (×2, 90% O), 405 (×2, 98% O), 423 (×2, 100% O), 428 (67% Mn), 544 (×2, 100% O), 568 (100% O), 616 (×2, 61% O), 659 (67% O), 679 (100% O). In a polar crystal these are the transverse frequencies.", "Each element's frequency in cm⁻¹, if one of its atoms moved in every primitive cell, all in step, with the other atoms held, as a root mean square over sites and directions: Ba 94, Mn 365 and O 447. The root mean square of all the frequencies at Γ, with the three acoustic ones as zero, is 385 cm⁻¹."]}, "run_times": {"this_calculation": ["Our DFT code, r²SCAN+D3 finite-difference Γ-point phonons with their ground state (20 atoms, 60 k-points, spin-polarised): 8.8 min on 16 vCPUs (AMD EPYC)."]}}